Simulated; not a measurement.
{"formula": "SrTaSbO6", "space_group": "P-31c", "property": "infrared spectrum", "method": {"name": "r²SCAN, from the harmonic vibrations at Γ and the Born charges", "program": "dft", "known_error": "In our tests of r²SCAN on 200 measured infrared and Raman lines of 41 crystals, half of the frequencies were within 1.6% and nine in ten within 7%, soft ones worst, but no intensity was compared with a measurement."}, "notes": ["By symmetry, the optical modes are 3A1g + 8Eg, seen in Raman spectra alone; 5A2u + 9Eu, seen in infrared spectra alone; and 4A1u + 5A2g, seen in neither.", "Only a few kinds of bond are examined in naming a mode's motion, so it may also stretch others.", "The lines are at their harmonic, transverse frequencies. Stability away from Γ wasn't calculated. Intensities are areas, averaged over directions and for a mole of the formula as it's written. A relative one has the largest as 100, and is null where symmetry forbids the line. Brackets give the direction of the field that is absorbed. Only the main shares of the kinetic energy are given.", "The values leave out spin–orbit coupling.", "The remaining notes are on the crystal's structure and ground state.", "In a wide-gap oxide of Ti, V, Nb, Ta, Mo or W, the gap in r²SCAN is typically 0 to 15% below the measured edge of absorption, by our tests."], "structure": {"cell": {"a": 5.327, "c": 10.643}, "sites": [["Sr", "2b", 0, 0, 0], ["Ta", "2c", "1/3", "2/3", 0.25], ["Sb", "2d", "2/3", "1/3", 0.25], ["O", "12i", -0.0009, 0.3812, 0.1468]], "relaxed_in": "r²SCAN", "starting_structure": "a calculated one from the Alexandria database"}, "values": {"infrared_active_lines": 14, "strongest_line_cm-1": 462, "its_intensity_km_per_mol": 3125, "total_intensity_km_per_mol": 7280, "highest_polar_longitudinal_frequency_cm-1": 703, "lines": [{"frequency_cm-1": 58, "symmetry": "Eg", "relative_intensity": null, "raman_active": true, "kinetic_energy": "Ta 47%, Sb 30%, O 23%"}, {"frequency_cm-1": 78, "symmetry": "A2g", "relative_intensity": null, "raman_active": false, "kinetic_energy": "Ta 83%"}, {"frequency_cm-1": 95, "symmetry": "A2u (∥ c)", "relative_intensity": 1, "raman_active": false, "kinetic_energy": "Sb 49%, Ta 42%"}, {"frequency_cm-1": 105, "symmetry": "A2g", "relative_intensity": null, "raman_active": false, "kinetic_energy": "Sb 79%"}, {"frequency_cm-1": 106, "symmetry": "Eu (⊥ c)", "relative_intensity": 0, "raman_active": false, "kinetic_energy": "Sr 99%"}, {"frequency_cm-1": 122, "symmetry": "Eu (⊥ c)", "relative_intensity": 5, "raman_active": false, "kinetic_energy": "Sr 82%"}, {"frequency_cm-1": 133, "symmetry": "A2u (∥ c)", "relative_intensity": 4, "raman_active": false, "kinetic_energy": "Sr 69%, O 21%"}, {"frequency_cm-1": 178, "symmetry": "A1u", "relative_intensity": null, "raman_active": false, "kinetic_energy": "Sr 99%"}, {"frequency_cm-1": 183, "symmetry": "Eu (⊥ c)", "relative_intensity": 0, "raman_active": false, "kinetic_energy": "O 95%"}, {"frequency_cm-1": 204, "symmetry": "Eg", "relative_intensity": null, "raman_active": true, "kinetic_energy": "O 89%"}, {"frequency_cm-1": 243, "symmetry": "A2u (∥ c)", "relative_intensity": 0, "raman_active": false, "kinetic_energy": "O 78%"}, {"frequency_cm-1": 254, "symmetry": "Eu (⊥ c)", "relative_intensity": 27, "raman_active": false, "kinetic_energy": "Ta 45%, O 36%, Sb 17%"}, {"frequency_cm-1": 256, "symmetry": "A2g", "relative_intensity": null, "raman_active": false, "kinetic_energy": "O 93%"}, {"frequency_cm-1": 258, "symmetry": "Eg", "relative_intensity": null, "raman_active": true, "kinetic_energy": "Ta 43%, O 39%, Sb 18%"}, {"frequency_cm-1": 276, "symmetry": "A1u", "relative_intensity": null, "raman_active": false, "kinetic_energy": "O 100%"}, {"frequency_cm-1": 296, "symmetry": "A1g", "relative_intensity": null, "raman_active": true, "kinetic_energy": "O 100%"}, {"frequency_cm-1": 309, "symmetry": "Eu (⊥ c)", "relative_intensity": 35, "raman_active": false, "kinetic_energy": "O 60%, Sb 38%"}, {"frequency_cm-1": 317, "symmetry": "Eg", "relative_intensity": null, "raman_active": true, "kinetic_energy": "O 63%, Sb 36%"}, {"frequency_cm-1": 462, "symmetry": "Eu (⊥ c)", "relative_intensity": 100, "raman_active": false, "kinetic_energy": "O 93%", "motion": "stretches Ta–O"}, {"frequency_cm-1": 471, "symmetry": "Eg", "relative_intensity": null, "raman_active": true, "kinetic_energy": "O 96%", "motion": "stretches Ta–O"}, {"frequency_cm-1": 503, "symmetry": "Eu (⊥ c)", "relative_intensity": 6, "raman_active": false, "kinetic_energy": "O 98%", "motion": "stretches Sb–O"}, {"frequency_cm-1": 514, "symmetry": "Eg", "relative_intensity": null, "raman_active": true, "kinetic_energy": "O 96%", "motion": "stretches Sb–O"}, {"frequency_cm-1": 541, "symmetry": "Eu (⊥ c)", "relative_intensity": 19, "raman_active": false, "kinetic_energy": "O 99%", "motion": "stretches Ta–O"}, {"frequency_cm-1": 545, "symmetry": "Eg", "relative_intensity": null, "raman_active": true, "kinetic_energy": "O 99%", "motion": "stretches Ta–O"}, {"frequency_cm-1": 545, "symmetry": "A2u (∥ c)", "relative_intensity": 33, "raman_active": false, "kinetic_energy": "O 80%", "motion": "stretches Ta–O"}, {"frequency_cm-1": 561, "symmetry": "A2g", "relative_intensity": null, "raman_active": false, "kinetic_energy": "O 97%", "motion": "stretches Sb–O and Ta–O"}, {"frequency_cm-1": 566, "symmetry": "A2u (∥ c)", "relative_intensity": 1, "raman_active": false, "kinetic_energy": "O 94%", "motion": "stretches Sb–O"}, {"frequency_cm-1": 634, "symmetry": "Eu (⊥ c)", "relative_intensity": 0, "raman_active": false, "kinetic_energy": "O 94%", "motion": "stretches Sb–O"}, {"frequency_cm-1": 641, "symmetry": "Eg", "relative_intensity": null, "raman_active": true, "kinetic_energy": "O 94%", "motion": "stretches Sb–O"}, {"frequency_cm-1": 654, "symmetry": "A1g", "relative_intensity": null, "raman_active": true, "kinetic_energy": "O 100%", "motion": "stretches Sb–O"}, {"frequency_cm-1": 655, "symmetry": "A1u", "relative_intensity": null, "raman_active": false, "kinetic_energy": "O 99%", "motion": "stretches Sb–O"}, {"frequency_cm-1": 669, "symmetry": "A2g", "relative_intensity": null, "raman_active": false, "kinetic_energy": "O 82%", "motion": "stretches Ta–O and Sb–O"}, {"frequency_cm-1": 733, "symmetry": "A1g", "relative_intensity": null, "raman_active": true, "kinetic_energy": "O 100%", "motion": "stretches Ta–O"}, {"frequency_cm-1": 735, "symmetry": "A1u", "relative_intensity": null, "raman_active": false, "kinetic_energy": "O 100%", "motion": "stretches Ta–O"}]}, "ground_state": {"method": "r²SCAN", "program": "dft", "energy_above_hull_meV_per_atom": 54, "magnetic_order": "none"}, "notes_on_the_results": {"notes": ["The Born charges, as means over directions and each element's atoms, are 2.70 for Sr, 5.68 for Ta, 4.42 for Sb and −2.13 for O. A line's dipole needn't follow from the mean Born charges, since their principal values run from 3.77 to 6.64 for Ta, from 2.57 to 5.35 for Sb and from −3.38 to −1.11 for O."]}, "run_times": {"this_property": ["r²SCAN DFPT Γ-point phonons, permittivity and Born charges with their ground state (18 atoms, 48 k-points, further k-points of its own for the field's response): 69 s on 16 vCPUs (Intel Xeon)."]}}